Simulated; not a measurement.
{"formula": "TlMgCrF6", "space_group": "Ima2", "property": "band gap", "method": {"name": "HSE06, without phonons or spin–orbit coupling, but for the values that name the coupling", "program": "dft", "known_error": "In our tests on 44 magnetic insulators of 3d metals, HSE06 missed the measured gap, mostly an edge of absorption, by 0.7 eV on average, and was usually too wide."}, "notes": ["Excitations within a partly filled d shell can absorb light far below this gap.", "That is with the moments along c, and is only an estimate, since a magnet's band edges may be other states in the two methods.", "Coordinates of k are in the reciprocal axes of the conventional cell.", "The remaining notes are on the crystal's structure and ground state.", "r²SCAN+U can choose the wrong magnetic order, or give one to a crystal that really has none."], "caution": "The crystal's structure or ground state is in some doubt; see the notes after the results.", "values": {"band_gap_eV": 5.43, "gap_type": "indirect, but nearly direct", "valence_top_at": "zone-boundary point k = (0, 1, 0)", "conduction_bottom_at": "Γ", "least_direct_gap_eV": 5.45, "least_direct_gap_at": "zone-boundary point k = (0, 1, 0)", "band_gap_with_spin_orbit_eV": 5.41, "sizes_of_the_largest_moments_within_atomic_spheres_μB": {"Cr": 2.41}}, "structure": {"cell": {"a": 7.252, "b": 10.238, "c": 7.271}, "sites": [["Tl", "4b", 0.25, 0.1605, 0], ["Mg", "4a", 0, 0, 0.4061], ["Cr", "4b", 0.25, 0.7498, 0.1515], ["F", "4b", 0.25, 0.0732, 0.3909], ["F", "4b", 0.25, 0.6865, 0.4015], ["F", "8c", 0.0592, 0.6305, 0.095], ["F", "8c", 0.0634, 0.6253, 0.7055]], "relaxed_in": "r²SCAN+U (U = 1 eV on Cr)", "starting_structure": "a calculated one from the Alexandria database"}, "ground_state": {"method": "r²SCAN+U", "program": "dft", "energy_above_hull_meV_per_atom": 0, "band_gap_eV": 3.74, "band_gap_with_spin_orbit_eV": 3.72, "magnetic_order": "antiferromagnetic", "kind_of_order_is_decided_in_this_method": false}, "notes_on_the_results": {"notes": ["The gap with spin–orbit coupling is HSE06's, less the 0.02 eV that the coupling takes from the gap in r²SCAN+U on this structure.", "The remaining notes are on the crystal's structure and ground state.", "The crystal's relaxation began in space group Imma with 18 atoms in the primitive cell, and didn't keep that symmetry.", "The magnetic order is undecided, since the lowest states are too close to rank with confidence.", "The gap depends on the order: in r²SCAN+U and on the same k-points, another state, with a net moment of 3.0 μB per formula unit, has a gap that is 0.45 eV narrower."]}, "run_times": {"this_property": ["HSE06 single point with band energies (18 atoms, 3×3×3 k-mesh, bands at 5 k-points, spin-polarised): 75 s on 16 vCPUs (Intel Xeon)."]}}